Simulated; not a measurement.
{"material": "amorphous SiO₂/largely crystalline HfO₂ with an oxide layer of 50% Ce and 50% Gd", "family": "dipole layers between amorphous silica and largely crystalline hafnia", "design": {"dopant": "Ce", "codopant": "Gd", "share": 50}, "added_cations_1e14_per_cm2": {"Ce": 3.63, "Gd": 3.63}, "method": "Learned potentials made this structure. NEP89 quenched the two films, and PET-MAD relaxed them, and then, with every mass set to 25 u, melted the middle of the stack at 5000 K, held it at 3200 K for 4.5 ps, cooled it to 1400 K in 9 ps and then to 100 K, and relaxed it. r²SCAN in VASP at 420 eV (PAW, Γ point, dipole correction) then relaxed it for up to 12 steps, towards 0.12 eV/Å. Atoms tagged 0 stayed where the potentials put them, and those tagged 2 moved as one body. A threshold shift is the vacuum step of a blank, which is the same stack with a layer of HfO₂, less this stack's. The learned potential is poor for open 4f shells, so it melted Y in place of Gd, and only the DFT relaxation tells the two apart. There Gd is trivalent, with its 4f electrons held in the core, so their levels are left out of the gap. Our DFT code has no PAW file of Eu, Gd or Yb with 4f in the core, so VASP calculated these cells. The undoped ones are our DFT code's.", "check_against_measurements": "This method missed its check: for six elements, differences between mean shifts were 0.32 V off, where 0.25 was allowed and predicting no change gives 0.44. That supports a large change's direction, and not its size. The other quantities are unchecked. No measured shift was compared for Ce. Measured with Gd alone, in other stacks: about −0.35 V from a cap of unknown dose, though +0.11 V without the gate's silicon overlayer (Caraveo-Frescas et al., Applied Physics Letters, 2012).", "limits": "There is no silicon channel, gate metal or fixed charge, and the layer was put at the interface by hand. The potentials have no explicit long-range electrostatics. PET-MAD's energies favour large dipoles more than r²SCAN's do, so it probably exaggerates differences between layers. The slab's free faces can set its gap. The melt's height is fixed by an assumed volume for each oxide, which the added thickness mostly repeats.", "note": "This is one small glass. Its step scatters from glass to glass by 0.6 to 1.2 V, depending on the layer, so only the mean of many is a prediction. A state's shares are of its weight inside VASP's PAW spheres, and another division would give other shares.", "zero_of_the_shifts": "The blank only adds HfO₂ to HfO₂, which should shift nothing, yet its vacuum step lies 0.26 ± 0.05 V from that of the stack with no layer, for an unknown cause. So the zero of these shifts is unsure by about that much, and those from the blank were mostly more negative than the measured ones.", "threshold_shift_of_all_cells_V": {"mean": -0.372, "standard_error": 0.061, "cells": 125, "mean_from_the_stack_with_no_layer": -0.116}, "r2SCAN": {"vacuum_step_hafnia_less_silica_eV": -0.467, "slab_gap_eV": 0.883, "highest_filled_state_shares": {"Si": 0.0, "O": 0.94, "Hf": 0.06, "Ce": 0.0, "Gd": 0.0}, "lowest_empty_state_shares": {"Si": 0.0, "O": 0.02, "Hf": 0.0, "Ce": 0.98, "Gd": 0.0}, "threshold_shift_V": -1.059, "largest_force_left_eV_per_angstrom": 0.455, "dopants": {"Ce": {"effective_coordination_number": 4.72, "oxygen_bond_angstrom": 2.234, "share_of_its_oxygens_on_Si": 0.33, "share_of_its_oxygens_on_Hf": 0.71}, "Gd": {"effective_coordination_number": 5.67, "oxygen_bond_angstrom": 2.307, "share_of_its_oxygens_on_Si": 0.43, "share_of_its_oxygens_on_Hf": 0.67}}, "Si_O_Si_bridges": 41, "oxygens_on_one_Si": 14, "O_O_bonds": 0}, "structure_from_the_learned_potentials": {"cell_angstrom": [10.5, 10.5, 30.0], "elements": "Si Si O O Si O Si O Si Si O O O O O O Si O O Si O O Si O O O O O Si O O O O Si O O Si Si O O Si O Si Si O O Si Si O O O O O O Si O O O O O O O Si O O Si O Si Si O O Si O O O Hf Hf O Hf Hf O Hf Hf O O O O O O Hf O O O O O O O O O Hf Hf O O O Hf Hf O O O Hf O O O O Hf O Hf O O Hf Hf O Hf Hf Hf Hf O O O O O Hf O Hf O O O O O Hf O O O Hf Ce Gd O O Gd O Ce O O O O O Gd O O O Gd O Ce Ce O O", "tags": "1010111100011110001000011011000000011001111000111010100111000110000100011122122211121221221112212221211211121222212111221211212111222211212111221111111111111111111111", "positions_angstrom": [[7.628, 8.343, 13.532], [3.743, 7.962, 6.452], [9.34, 6.619, 10.34], [6.683, 7.696, 8.347], [8.889, 6.02, 11.777], [1.225, 7.793, 9.778], [8.507, 0.823, 12.867], [2.692, 5.591, 9.477], [7.82, 4.75, 7.505], [2.595, 2.684, 7.781], [5.491, 1.182, 6.618], [0.015, 9.108, 17.202], [4.88, 6.079, 12.668], [7.834, 9.958, 13.527], [4.364, 8.276, 10.814], [7.615, 5.301, 9.023], [2.109, 6.927, 8.761], [10.08, 1.79, 8.617], [6.418, 6.786, 10.765], [6.416, 6.373, 9.231], [4.412, 10.348, 8.58], [3.906, 3.559, 8.1], [4.159, 0.345, 7.044], [7.96, 1.917, 13.918], [3.714, 0.195, 11.226], [9.396, 4.462, 7.341], [8.128, 1.11, 11.298], [6.133, 10.126, 10.634], [6.806, 7.455, 6.735], [1.114, 6.364, 7.629], [6.284, 1.548, 9.114], [2.072, 2.208, 9.217], [2.573, 7.153, 5.6], [4.028, 4.717, 9.221], [5.128, 5.672, 8.568], [0.912, 0.554, 10.621], [10.094, 7.95, 9.852], [6.64, 1.864, 7.549], [7.368, 5.939, 6.479], [0.169, 3.077, 10.936], [4.286, 8.928, 16.001], [7.795, 4.836, 11.906], [0.357, 10.038, 11.774], [9.496, 8.738, 6.807], [3.752, 9.564, 6.152], [1.523, 3.654, 7.108], [0.456, 3.925, 12.345], [0.568, 1.917, 9.876], [4.584, 4.21, 10.64], [0.493, 5.216, 5.412], [8.539, 7.346, 12.67], [6.892, 3.44, 7.272], [2.338, 1.549, 12.964], [9.544, 8.254, 8.368], [1.056, 6.641, 6.037], [10.067, 0.488, 12.838], [9.809, 9.124, 10.915], [2.049, 4.072, 12.461], [3.296, 7.754, 8.016], [2.926, 1.389, 6.89], [8.011, 1.134, 7.152], [6.715, 4.728, 14.31], [6.635, 1.182, 10.661], [10.473, 7.84, 5.854], [5.292, 7.533, 6.119], [9.605, 1.288, 7.123], [10.063, 10.273, 6.742], [4.592, 9.825, 10.189], [0.107, 3.94, 6.404], [7.954, 8.522, 6.265], [10.096, 2.412, 6.015], [5.33, 7.379, 11.81], [5.64, 2.162, 20.964], [6.742, 5.682, 17.108], [1.835, 3.999, 22.771], [8.555, 0.498, 24.153], [7.029, 6.02, 19.132], [4.553, 7.504, 22.578], [3.308, 0.5, 24.163], [5.969, 2.25, 23.052], [1.556, 4.702, 15.725], [3.425, 1.021, 17.084], [5.877, 4.258, 12.468], [9.806, 4.003, 22.567], [0.416, 2.394, 20.964], [9.804, 0.501, 22.571], [4.604, 2.254, 24.529], [4.848, 0.456, 18.612], [4.554, 0.504, 22.575], [0.722, 5.75, 23.053], [5.076, 2.159, 16.503], [1.892, 0.562, 18.59], [9.739, 2.558, 18.751], [9.803, 7.502, 22.568], [1.834, 7.502, 22.773], [3.164, 2.375, 20.253], [9.852, 2.253, 24.527], [7.412, 9.251, 24.577], [7.412, 5.746, 24.582], [8.801, 8.267, 16.866], [5.969, 9.25, 23.055], [10.436, 3.256, 13.75], [8.938, 5.352, 19.816], [2.161, 2.251, 24.588], [0.028, 6.22, 18.784], [1.585, 8.941, 18.449], [4.812, 10.368, 15.408], [2.162, 9.251, 24.587], [5.477, 8.15, 16.708], [3.306, 7.501, 24.165], [7.084, 0.5, 22.761], [4.554, 4.008, 22.577], [1.834, 0.501, 22.775], [3.038, 9.103, 20.137], [0.721, 2.25, 23.056], [5.608, 9.421, 20.858], [5.797, 3.895, 17.222], [5.936, 5.661, 20.948], [9.853, 9.247, 24.527], [8.558, 7.497, 24.154], [1.35, 2.458, 19.183], [7.411, 2.248, 24.576], [4.201, 0.523, 20.484], [4.09, 7.39, 20.577], [0.72, 9.25, 23.056], [2.644, 5.04, 17.392], [7.084, 4.001, 22.762], [3.119, 9.375, 17.04], [6.664, 3.916, 19.132], [2.446, 1.013, 15.336], [7.081, 7.498, 22.769], [3.306, 4.0, 24.164], [9.853, 5.748, 24.524], [8.557, 3.998, 24.152], [1.186, 4.533, 18.846], [2.464, 2.812, 17.337], [4.604, 5.751, 24.539], [7.634, 2.991, 16.382], [2.161, 5.751, 24.584], [4.653, 3.97, 20.442], [3.772, 8.095, 14.726], [9.636, 6.385, 17.05], [4.606, 9.253, 24.533], [5.967, 5.748, 23.06], [2.425, 3.157, 14.698], [3.026, 10.072, 13.616], [5.866, 2.228, 11.617], [2.011, 6.895, 17.903], [6.783, 0.961, 15.68], [4.258, 4.358, 18.507], [3.398, 2.402, 11.521], [6.078, 8.241, 12.985], [7.625, 10.011, 17.012], [4.374, 3.284, 13.395], [7.996, 7.809, 18.665], [3.296, 5.631, 20.658], [6.253, 9.218, 18.645], [7.736, 7.822, 15.052], [0.432, 7.901, 19.717], [4.29, 4.933, 16.054], [5.541, 6.491, 15.184], [5.37, 7.264, 19.098], [8.842, 3.186, 20.356], [8.659, 4.011, 14.937], [1.442, 9.212, 12.566], [10.26, 5.384, 12.359]]}, "structure_after_r2SCAN": {"cell_angstrom": [10.5, 10.5, 30.0], "elements": "Si Si O O Si O Si O Si Si O O O O O O Si O O Si O O Si O O O O O Si O O O O Si O O Si Si O O Si O Si Si O O Si Si O O O O O O Si O O O O O O O Si O O Si O Si Si O O Si O O O Hf Hf O Hf Hf O Hf Hf O O O O O O Hf O O O O O O O O O Hf Hf O O O Hf Hf O O O Hf O O O O Hf O Hf O O Hf Hf O Hf Hf Hf Hf O O O O O Hf O Hf O O O O O Hf O O O Hf Ce Gd O O Gd O Ce O O O O O Gd O O O Gd O Ce Ce O O", "tags": "1010111100011110001000011011000000011001111000111010100111000110000100011122122211121221221112212221211211121222212111221211212111222211212111221111111111111111111111", "positions_angstrom": [[7.425, 8.225, 13.506], [3.743, 7.962, 6.452], [9.338, 6.602, 10.336], [6.683, 7.696, 8.347], [8.805, 5.984, 11.738], [1.21, 7.788, 9.775], [8.418, 0.713, 12.966], [2.693, 5.588, 9.475], [7.82, 4.75, 7.505], [2.595, 2.684, 7.781], [5.491, 1.182, 6.618], [-0.337, 8.607, 17.045], [4.906, 5.983, 12.619], [7.757, 9.823, 13.624], [4.269, 8.218, 10.764], [7.615, 5.301, 9.023], [2.109, 6.927, 8.761], [10.08, 1.79, 8.617], [6.384, 6.83, 10.741], [6.416, 6.373, 9.231], [4.412, 10.348, 8.58], [3.906, 3.559, 8.1], [4.159, 0.345, 7.044], [7.845, 1.768, 14.035], [3.658, 0.153, 11.181], [9.396, 4.462, 7.341], [8.045, 1.022, 11.394], [6.082, 10.071, 10.606], [6.806, 7.455, 6.735], [1.114, 6.364, 7.629], [6.284, 1.548, 9.114], [2.072, 2.208, 9.217], [2.573, 7.153, 5.6], [4.028, 4.717, 9.221], [5.128, 5.672, 8.568], [0.849, 0.559, 10.652], [10.076, 7.939, 9.852], [6.64, 1.864, 7.549], [7.368, 5.939, 6.479], [0.135, 3.078, 10.935], [3.995, 8.567, 15.927], [7.691, 4.812, 11.746], [0.269, 10.014, 11.776], [9.496, 8.738, 6.807], [3.752, 9.564, 6.152], [1.523, 3.654, 7.108], [0.302, 3.873, 12.408], [0.552, 1.919, 9.885], [4.564, 4.167, 10.629], [0.493, 5.216, 5.412], [8.373, 7.291, 12.619], [6.892, 3.44, 7.272], [2.316, 1.452, 12.927], [9.544, 8.254, 8.368], [1.056, 6.641, 6.037], [9.987, 0.402, 12.894], [9.731, 9.13, 10.88], [1.894, 3.97, 12.621], [3.296, 7.754, 8.016], [2.926, 1.389, 6.89], [8.011, 1.134, 7.152], [6.722, 4.516, 14.252], [6.598, 1.116, 10.656], [10.473, 7.84, 5.854], [5.292, 7.533, 6.119], [9.605, 1.288, 7.123], [10.063, 10.273, 6.742], [4.54, 9.776, 10.163], [0.107, 3.94, 6.404], [7.954, 8.522, 6.265], [10.096, 2.412, 6.015], [5.244, 7.324, 11.767], [5.148, 1.72, 20.855], [6.362, 5.299, 17.064], [1.311, 3.536, 22.667], [8.03, 0.035, 24.049], [6.645, 5.585, 19.093], [4.029, 7.041, 22.473], [2.784, 0.037, 24.058], [5.444, 1.786, 22.948], [1.211, 4.3, 15.786], [3.093, 0.639, 17.011], [5.901, 4.132, 12.409], [9.281, 3.539, 22.462], [-0.046, 1.95, 20.82], [9.28, 0.038, 22.466], [4.08, 1.79, 24.425], [4.474, 0.074, 18.532], [4.029, 0.041, 22.47], [0.197, 5.287, 22.948], [4.724, 1.825, 16.386], [1.47, 0.149, 18.429], [9.385, 2.162, 18.551], [9.278, 7.038, 22.463], [1.31, 7.039, 22.668], [2.696, 1.951, 20.162], [9.328, 1.79, 24.422], [6.888, 8.788, 24.472], [6.887, 5.283, 24.477], [8.43, 7.849, 16.771], [5.444, 8.787, 22.95], [10.101, 3.191, 13.715], [8.588, 4.95, 19.714], [1.637, 1.787, 24.484], [-0.374, 5.823, 18.637], [1.221, 8.525, 18.309], [4.596, 10.001, 15.405], [1.638, 8.788, 24.483], [5.135, 7.756, 16.692], [2.782, 7.037, 24.06], [6.559, 0.037, 22.657], [4.029, 3.544, 22.473], [1.309, 0.037, 22.67], [2.628, 8.667, 19.958], [0.197, 1.787, 22.952], [5.121, 8.97, 20.792], [5.485, 3.496, 17.172], [5.486, 5.16, 20.855], [9.329, 8.783, 24.423], [8.033, 7.034, 24.049], [0.92, 2.022, 19.026], [6.886, 1.785, 24.471], [3.782, 0.142, 20.391], [3.668, 6.994, 20.467], [0.196, 8.786, 22.951], [2.304, 4.65, 17.43], [6.56, 3.537, 22.658], [2.77, 8.999, 16.908], [6.416, 3.48, 19.032], [2.281, 0.748, 15.212], [6.556, 7.035, 22.665], [2.782, 3.537, 24.059], [9.328, 5.284, 24.42], [8.032, 3.534, 24.047], [0.777, 4.141, 18.76], [2.163, 2.427, 17.331], [4.079, 5.288, 24.434], [7.319, 2.697, 16.402], [1.636, 5.288, 24.479], [4.132, 3.551, 20.394], [3.574, 7.761, 14.602], [9.213, 5.838, 16.854], [4.081, 8.79, 24.429], [5.442, 5.285, 22.956], [2.438, 2.979, 14.72], [3.015, 9.889, 13.476], [5.801, 2.161, 11.596], [1.642, 6.501, 17.814], [6.566, 0.636, 15.675], [3.967, 3.956, 18.448], [3.324, 2.384, 11.519], [5.901, 8.297, 12.894], [7.353, 9.596, 16.989], [4.316, 3.256, 13.339], [7.665, 7.317, 18.56], [2.854, 5.23, 20.485], [5.925, 8.821, 18.619], [7.411, 7.548, 14.975], [0.017, 7.504, 19.551], [3.93, 4.511, 15.988], [5.241, 6.125, 15.125], [5.029, 6.851, 19.068], [8.456, 2.769, 20.216], [8.578, 3.883, 15.218], [1.337, 9.117, 12.509], [10.148, 5.351, 12.374]]}, "run_times": ["melt and quench of 2 cells with the learned potential PET-MAD, 64 runs (166 atoms): 2,301 to 6,951 s each on 4 vCPUs (AMD EPYC, Intel Xeon).", "r²SCAN relaxation in VASP, 128 runs (166 atoms): 1,410 to 22,341 s each on 16 vCPUs (AMD EPYC, Intel Xeon).", "HSE06 single point in VASP, 4 runs (166 atoms): 1,555 to 2,785 s each on 16 vCPUs (AMD EPYC, Intel Xeon)."]}